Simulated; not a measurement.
{"material": "CoAl(110) on N-ended TaN(0001) (tungsten carbide structure)", "family": "metal films on conducting carbides and nitrides", "design": {"metal": "CoAl(110)", "substrate": "theta-TaN(0001):N"}, "interface": "CoAl(110) on N-ended TaN(0001) (tungsten carbide structure)", "metal_structure": "caesium chloride", "model": "A clean film on a clean face, at 0 K. It is strained to a common cell with at least six of its atoms to a layer, and never to a smaller one or a multiple of that, even where the two lattices match, so it usually meets the face at many different sites. The work of adhesion is the work to part them, or twice the metal's surface energy if that is less. The contact angle follows from it by the Young–Dupré equation.", "method": "r²SCAN+rVV10 with PAW at 450 eV, in the DFT code. The learned potential PET-MAD searched for the face's reconstruction and the film's placing, and DFT relaxed the lowest that it found, with the ceramic's lower half held and the film's outer layers rigid. There is no dipole correction. Each material's crystal and surface energy, and an insulator's band edges, were calculated once beforehand, and aren't among this design's timed runs.", "check_against_measurements": {"summary": "The work of adhesion was compared with published wetting, mostly read at second hand (Samsonov 1980, Xiao 1996, Nicholas 1998, Frage 2002, and others). Nearly all is of liquid drops, whose works were divided by 0.78, the median ratio of the liquids' measured tensions to the calculated surface energies. Only six pairs on these crystals were scored, too few for a verdict. Changes between Ag, Cu, Co and Ni on TiN were 0.89 J/m² off, against 1.68 for predicting none. The one change of substrate was 2.7 J/m² off, against a single doubtful angle for Co on ZrN, so the least change is supported only for a change of metal. On TiN and TiC, Ag, Cu, Co and Sn came out 0.5 to 1.2 J/m² too high. Pairs that reacted in the laboratory or were disputed were left out, though some are allowed here, such as Co on TiC. The angle was not scored, and the height is unchecked. Those six are all on the rock salt structure. Two that were found later, Cu on Mo₂C and Ag on Ti₂SnC, were missed by 0.1 and 0.2 J/m². The second was calculated to wet fully, so its value is just twice silver's surface energy. The other structures are unchecked, as are films of Sb, Bi and compounds.", "properties": {"work of adhesion": {"bar": "missed, with an error in a change of 1.30 J/m² where at most 0.45 was allowed, on 4 independent changes where 8 were needed", "least_change_taken_as_resolved": "1.5 J/m²"}}}, "warnings": ["This face's ending names its highest atoms, or an ionic crystal's highest cation, which needn't make up its whole outer plane.", "The film is perfectly ordered, and none of its elements is let gather at a face. Its contact angle is only formal."], "work_of_adhesion_J_per_m2": 4.22, "work_to_part_J_per_m2": 4.22, "work_to_part_before_sides_relax_J_per_m2": 6.32, "work_to_part_by_PET_MAD_J_per_m2": 3.36, "given_back_as_sides_relax_J_per_m2": {"film": 0.29, "ceramic": 1.82}, "contact_angle_degrees": 55, "metal_surface_energy_J_per_m2": 2.67, "ceramic_surface_energy_mean_of_both_faces_J_per_m2": 4.51, "first_layer_above_highest_ceramic_atom_angstrom": 1.32, "first_layer_to_nearest_ceramic_atom": {"Al–Ta": {"least_angstrom": 2.77, "mean_angstrom": 2.97, "film_atoms": 7, "film_atoms_near_the_least": 5, "near_means_within_angstrom": 0.35}, "Al–N": {"least_angstrom": 1.83, "mean_angstrom": 1.92, "film_atoms": 7, "film_atoms_near_the_least": 7, "near_means_within_angstrom": 0.35}, "Co–Ta": {"least_angstrom": 2.7, "mean_angstrom": 3.04, "film_atoms": 7, "film_atoms_near_the_least": 3, "near_means_within_angstrom": 0.35}, "Co–N": {"least_angstrom": 1.82, "mean_angstrom": 1.92, "film_atoms": 7, "film_atoms_near_the_least": 7, "near_means_within_angstrom": 0.35}}, "in_the_top_angstrom_of_a_cell_of_the_bare_face": "1 N", "area_angstrom2": 81.8, "film_principal_strains": [0.0533, -0.0123], "angle_as_laid_between_film_shortest_in_plane_bond_and_face_shortest_repeat_degrees": 17.5, "k_mesh": [5, 2, 1], "crystals": ["TaN is indexed in P-6m2, with a = 2.930 Å, c = 2.880 Å, as DFT relaxed it. It started from the Crystallography Open Database's entry 1538016, which PET-MAD relaxed first.", "CoAl is indexed in Pm-3m, with a = 2.818 Å, as DFT relaxed it. It started from the Materials Project's entry mp-284, which PET-MAD relaxed first."], "structure_relaxed_by_PET_MAD": {"cell_angstrom": [[-4.395, 2.537, 0.0], [-5.86, -15.224, 0.0], [0.0, 0.0, 25.53]], "elements": ["Ta", "Ta", "Ta", "Ta", "Ta", "Ta", "Ta", "Ta", "Ta", "Ta", "Ta", "N", "N", "N", "N", "N", "N", "N", "N", "N", "N", "N", "Ta", "Ta", "Ta", "Ta", "Ta", "Ta", "Ta", "Ta", "Ta", "Ta", "Ta", "N", "N", "N", "N", "N", "N", "N", "N", "N", "N", "N", "Ta", "Ta", "Ta", "Ta", "Ta", "Ta", "Ta", "Ta", "Ta", "Ta", "Ta", "N", "N", "N", "N", "N", "N", "N", "N", "N", "N", "N", "Al", "Al", "Al", "Al", "Al", "Al", "Al", "Co", "Co", "Co", "Co", "Co", "Co", "Co", "Al", "Al", "Al", "Al", "Al", "Al", "Al", "Co", "Co", "Co", "Co", "Co", "Co", "Co", "Al", "Al", "Al", "Al", "Al", "Al", "Al", "Co", "Co", "Co", "Co", "Co", "Co", "Co", "Al", "Al", "Al", "Al", "Al", "Al", "Al", "Co", "Co", "Co", "Co", "Co", "Co", "Co"], "positions_angstrom": [[-7.32, -12.69, 5.5], [-5.855, -10.152, 5.5], [-8.785, -10.152, 5.5], [-4.39, -7.615, 5.5], [-7.32, -7.615, 5.5], [-2.925, -5.078, 5.5], [-5.855, -5.078, 5.5], [-1.46, -2.54, 5.5], [-4.39, -2.54, 5.5], [-4.39, 2.534, 5.5], [-2.925, -0.003, 5.5], [-5.86, -13.532, 6.962], [-4.395, -10.994, 6.962], [-7.325, -10.994, 6.962], [-7.325, -5.92, 6.962], [-5.86, -8.457, 6.962], [-5.86, -3.382, 6.962], [-4.395, -5.92, 6.962], [-4.395, -0.845, 6.962], [-2.93, -3.382, 6.962], [-8.79, -13.532, 6.962], [-1.465, -0.845, 6.962], [-7.325, -12.686, 8.377], [-5.86, -10.149, 8.377], [-8.79, -10.149, 8.377], [-4.395, -7.612, 8.377], [-7.325, -7.612, 8.377], [-2.93, -5.075, 8.377], [-5.86, -5.075, 8.377], [-1.465, -2.537, 8.377], [-4.395, -2.537, 8.377], [0.0, 0.0, 8.377], [-2.93, 0.0, 8.377], [-5.868, -13.535, 9.785], [-4.394, -10.988, 9.793], [-7.32, -11.001, 9.772], [-7.328, -5.925, 9.788], [-5.856, -8.455, 9.817], [-5.859, -3.365, 9.782], [-4.386, -5.926, 9.796], [-4.4, -0.839, 9.793], [-2.92, -3.381, 9.802], [-2.938, 1.697, 9.792], [-1.468, -0.845, 9.79], [-7.327, -12.689, 11.289], [-5.868, -10.15, 11.267], [-8.787, -10.153, 11.24], [-4.368, -7.617, 11.307], [-7.332, -7.624, 11.301], [-2.933, -5.069, 11.306], [-5.847, -5.052, 11.24], [-1.463, -2.527, 11.281], [-4.378, -2.512, 11.254], [-10.282, -12.678, 11.28], [-2.951, 0.005, 11.247], [-5.8, -13.52, 12.551], [-4.404, -11.018, 12.63], [-7.352, -10.999, 12.469], [-7.232, -5.902, 12.512], [-5.907, -8.461, 12.641], [-5.772, -3.352, 12.513], [-4.451, -5.896, 12.546], [-4.385, -0.84, 12.725], [-2.942, -3.336, 12.557], [-2.991, 1.64, 12.527], [-1.532, -0.83, 12.546], [-2.726, -0.578, 14.027], [-8.759, -12.789, 14.204], [-1.866, -3.563, 14.071], [-5.642, -6.779, 13.886], [-6.109, -3.958, 14.226], [-5.218, -9.676, 14.042], [-9.276, -9.927, 14.009], [-4.244, -2.569, 13.914], [-4.766, 0.988, 13.949], [-3.832, -5.245, 14.225], [-7.423, -8.353, 14.142], [-3.399, -8.11, 14.254], [-7.093, -11.178, 14.288], [-6.592, -14.089, 14.204], [-4.493, -0.769, 16.063], [-0.539, -0.396, 16.07], [-4.057, -3.689, 16.077], [-7.628, -6.963, 16.102], [-3.658, -6.593, 16.12], [-7.233, -9.775, 16.109], [-6.811, -12.72, 16.114], [-2.299, -2.046, 15.95], [-2.744, 0.837, 16.01], [-6.242, -2.395, 16.04], [-5.439, -8.189, 16.04], [-5.833, -5.351, 16.1], [-5.031, -11.087, 16.062], [-9.024, -11.412, 16.105], [-2.51, -0.588, 18.038], [-8.789, -12.912, 18.038], [-2.092, -3.488, 18.038], [-5.65, -6.75, 18.038], [-6.068, -3.85, 18.038], [-5.231, -9.65, 18.038], [-9.207, -10.012, 18.038], [-4.289, -2.219, 18.038], [-4.708, 0.68, 18.038], [-3.871, -5.119, 18.038], [-7.428, -8.381, 18.038], [-3.452, -8.019, 18.038], [-7.01, -11.281, 18.038], [-6.591, -14.181, 18.038], [-4.499, -0.77, 20.03], [-0.522, -0.407, 20.03], [-4.08, -3.669, 20.03], [-7.638, -6.932, 20.03], [-3.662, -6.569, 20.03], [-7.219, -9.831, 20.03], [-6.801, -12.731, 20.03], [-2.301, -2.038, 20.03], [-2.72, 0.862, 20.03], [-6.277, -2.401, 20.03], [-5.44, -8.2, 20.03], [-5.859, -5.3, 20.03], [-5.022, -11.1, 20.03], [-8.998, -11.462, 20.03]]}, "structure_relaxed_by_DFT": {"cell_angstrom": [[-4.395, 2.537, 0.0], [-5.86, -15.224, 0.0], [0.0, 0.0, 25.53]], "elements": ["Ta", "Ta", "Ta", "Ta", "Ta", "Ta", "Ta", "Ta", "Ta", "Ta", "Ta", "N", "N", "N", "N", "N", "N", "N", "N", "N", "N", "N", "Ta", "Ta", "Ta", "Ta", "Ta", "Ta", "Ta", "Ta", "Ta", "Ta", "Ta", "N", "N", "N", "N", "N", "N", "N", "N", "N", "N", "N", "Ta", "Ta", "Ta", "Ta", "Ta", "Ta", "Ta", "Ta", "Ta", "Ta", "Ta", "N", "N", "N", "N", "N", "N", "N", "N", "N", "N", "N", "Al", "Al", "Al", "Al", "Al", "Al", "Al", "Co", "Co", "Co", "Co", "Co", "Co", "Co", "Al", "Al", "Al", "Al", "Al", "Al", "Al", "Co", "Co", "Co", "Co", "Co", "Co", "Co", "Al", "Al", "Al", "Al", "Al", "Al", "Al", "Co", "Co", "Co", "Co", "Co", "Co", "Co", "Al", "Al", "Al", "Al", "Al", "Al", "Al", "Co", "Co", "Co", "Co", "Co", "Co", "Co"], "positions_angstrom": [[-7.32, -12.69, 5.5], [-5.855, -10.152, 5.5], [-8.785, -10.152, 5.5], [-4.39, -7.615, 5.5], [-7.32, -7.615, 5.5], [-2.925, -5.078, 5.5], [-5.855, -5.078, 5.5], [-1.46, -2.54, 5.5], [-4.39, -2.54, 5.5], [-4.39, 2.534, 5.5], [-2.925, -0.003, 5.5], [-5.86, -13.532, 6.962], [-4.395, -10.994, 6.962], [-7.325, -10.994, 6.962], [-7.325, -5.92, 6.962], [-5.86, -8.457, 6.962], [-5.86, -3.382, 6.962], [-4.395, -5.92, 6.962], [-4.395, -0.845, 6.962], [-2.93, -3.382, 6.962], [-8.79, -13.532, 6.962], [-1.465, -0.845, 6.962], [-7.325, -12.686, 8.377], [-5.86, -10.149, 8.377], [-8.79, -10.149, 8.377], [-4.395, -7.612, 8.377], [-7.325, -7.612, 8.377], [-2.93, -5.075, 8.377], [-5.86, -5.075, 8.377], [-1.465, -2.537, 8.377], [-4.395, -2.537, 8.377], [0.0, 0.0, 8.377], [-2.93, 0.0, 8.377], [-5.874, -13.534, 9.794], [-4.401, -10.976, 9.803], [-7.323, -11.003, 9.801], [-7.328, -5.928, 9.798], [-5.858, -8.461, 9.819], [-5.855, -3.367, 9.793], [-4.383, -5.931, 9.799], [-4.401, -0.848, 9.802], [-2.93, -3.385, 9.805], [-2.944, 1.694, 9.8], [-1.48, -0.849, 9.8], [-7.348, -12.697, 11.296], [-5.876, -10.152, 11.293], [-8.799, -10.139, 11.223], [-4.371, -7.626, 11.309], [-7.327, -7.625, 11.273], [-2.944, -5.081, 11.296], [-5.849, -5.061, 11.224], [-1.472, -2.526, 11.272], [-4.378, -2.534, 11.247], [-10.299, -12.68, 11.253], [-2.962, 0.008, 11.252], [-5.794, -13.517, 12.533], [-4.376, -11.036, 12.644], [-7.432, -10.997, 12.492], [-7.225, -5.912, 12.503], [-5.903, -8.468, 12.658], [-5.794, -3.37, 12.489], [-4.455, -5.882, 12.551], [-4.398, -0.849, 12.764], [-2.943, -3.339, 12.573], [-3.046, 1.639, 12.532], [-1.505, -0.83, 12.558], [-2.654, -0.61, 14.028], [-8.636, -12.838, 14.193], [-1.763, -3.571, 14.017], [-5.562, -6.801, 13.919], [-6.049, -3.974, 14.199], [-5.156, -9.667, 14.031], [-9.124, -9.996, 13.969], [-4.168, -2.575, 13.939], [-4.642, 0.977, 13.9], [-3.738, -5.21, 14.178], [-7.374, -8.344, 14.143], [-3.348, -8.134, 14.221], [-6.972, -11.204, 14.24], [-6.493, -14.124, 14.158], [-4.417, -0.791, 16.05], [-0.462, -0.424, 16.041], [-3.986, -3.711, 16.058], [-7.571, -6.968, 16.089], [-3.59, -6.596, 16.075], [-7.16, -9.799, 16.072], [-6.719, -12.748, 16.077], [-2.218, -2.07, 15.927], [-2.664, 0.813, 15.989], [-6.164, -2.399, 16.011], [-5.377, -8.195, 16.021], [-5.766, -5.369, 16.062], [-4.962, -11.112, 16.019], [-8.939, -11.444, 16.073], [-2.442, -0.606, 18.005], [-8.72, -12.93, 18.005], [-2.023, -3.506, 18.005], [-5.581, -6.768, 18.005], [-6.0, -3.868, 18.005], [-5.163, -9.668, 18.005], [-9.139, -10.03, 18.005], [-4.221, -2.237, 18.005], [-4.639, 0.662, 18.005], [-3.802, -5.137, 18.005], [-7.36, -8.399, 18.005], [-3.384, -8.037, 18.005], [-6.942, -11.299, 18.005], [-6.523, -14.199, 18.005], [-4.43, -0.788, 19.997], [-0.454, -0.425, 19.997], [-4.012, -3.687, 19.997], [-7.569, -6.95, 19.997], [-3.593, -6.587, 19.997], [-7.151, -9.849, 19.997], [-6.732, -12.749, 19.997], [-2.233, -2.056, 19.997], [-2.651, 0.844, 19.997], [-6.209, -2.419, 19.997], [-5.372, -8.218, 19.997], [-5.79, -5.318, 19.997], [-4.953, -11.118, 19.997], [-8.93, -11.48, 19.997]]}, "notes_on_the_results": {"warnings": ["The ceramic's top, from which the height is taken, is at its highest N, and 0.38 Å above the bare face's. Of the atoms in its outer 1 Å, 11 of 11 N have risen by 0.11 to 0.38 Å."]}, "run_times": ["search of a film's placings with PET-MAD (122 atoms): 153 s on 16 vCPUs (AMD EPYC).", "r²SCAN+rVV10 relaxation of a slab, 5 runs (56 to 122 atoms): 61 to 682 s each on 16 vCPUs (AMD EPYC)."]}